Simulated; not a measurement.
{"material": "amorphous Si₀.₇Al₀.₃O₁.₃₅N₀.₃₄ on GaN", "family": "amorphous insulators on GaN and silicon carbide", "design": {"channel": "GaN", "host": "Si", "guest": "Al", "share": 0.3, "nitrogen": 0.2}, "what": "one cell of amorphous Si₀.₇Al₀.₃O₁.₃₅N₀.₃₄", "formula": "Al13N15O59Si31", "method": "Quenched from the melt with the learned potential PET-MAD, which also gave the vibrations, and relaxed with its cell in r²SCAN (our DFT code). The gap with vibrations is from one snapshot, so its difference from the gap at rest is noisy. A gap is at Γ. It passes over one filled level for every 20 anions, and up to as many empty ones that are spread over fewer than ten atoms. The optical permittivity is from r²SCAN in VASP.", "check_against_measurements": {"summary": "Barriers for holes were compared with 18 photoemission values from three groups, mostly of simple oxides on GaN. A change of insulator within one group's values was 0.63 eV off, against 1.03 eV for predicting no change, but among the metal oxides alone it was hardly better than predicting no change. Barriers for electrons failed the same check (1.6 eV off, no better than no change), and oxynitrides, the interface's own dipole and the other properties are unchecked.", "properties": {"barrier for holes": {"bar": "missed, with an error in a change of 0.63 eV, where 0.5 was allowed and predicting no change gives 1.03", "least_change_taken_as_resolved": "0.65 eV"}}, "failed": {"barrier for electrons": "an error in a change of 1.63 eV, against a bar of 0.50 and 1.60 for predicting no change"}}, "known_limit": "Against 12 measured cases on GaN and SiC, ten of this method's conduction edges were within about 0.8 eV, as often high as low. MgO's was about 3 eV too low, and that of an oxide of Al and Ti 1.5 eV too high. So a change in the barrier for electrons between insulators was no better than predicting none.", "caveats": ["By our own rule, a cell is partly crystallised if its cations' strongest Bragg peak is over half a perfect crystal's. Glassy ones have 0.15 to 0.4 of it, and some lie between.", "The hybrid's gaps of these glasses can miss those of real films by about 2 eV either way. Silica's is 9.9 eV against a measured 8.9 (Afanas'ev and Stesmans, 2000), and MgO's barriers on GaN are 2.3 eV for holes and 0.1 for electrons, against a measured 1.2 and 2.8 (Supardan and colleagues, 2019)."], "quench_ps": 13.8, "partly_crystallised": false, "density_g_cm3": 2.533, "optical_permittivity_zz": 2.586, "gap_ev": {"r2scan": 4.445, "hse06": 5.402, "dielectric_dependent_pbe0": 7.447, "dielectric_dependent_pbe0_with_vibrations": 7.145}, "cations": {"Al": {"anions_around": 4.154, "median_bond_angstrom": 1.818}, "Si": {"anions_around": 3.968, "median_bond_angstrom": 1.642}}, "largest_force_left_ev_angstrom": 0.059, "structure_from_learned_potential": {"lattice_angstrom": [[11.644, 0.0, 0.0], [0.0, 11.644, 0.0], [0.0, 0.0, 11.644]], "sites_fractional": [["Al", 0.7964, 0.7348, 0.9253], ["O", 0.7992, 0.711, 0.6075], ["Al", 0.5024, 0.3763, 0.0045], ["O", 0.7706, 0.4122, 0.3037], ["O", 0.0609, 0.8526, 0.4032], ["O", 0.3936, 0.464, 0.9509], ["O", 0.8175, 0.8702, 0.2987], ["Si", 0.2221, 0.4514, 0.1556], ["O", 0.7337, 0.0823, 0.3576], ["Al", 0.4992, 0.6029, 0.4489], ["N", 0.6004, 0.2634, 0.671], ["O", 0.3203, 0.102, 0.1558], ["N", 0.4986, 0.0521, 0.5678], ["N", 0.6794, 0.6591, 0.9962], ["Si", 0.5583, 0.9855, 0.923], ["O", 0.9455, 0.0569, 0.8017], ["O", 0.5669, 0.4761, 0.744], ["O", 0.5673, 0.4847, 0.1041], ["O", 0.7467, 0.6292, 0.2132], ["O", 0.6388, 0.646, 0.4571], ["O", 0.0482, 0.207, 0.9471], ["O", 0.477, 0.6687, 0.8308], ["O", 0.151, 0.5973, 0.3585], ["O", 0.4082, 0.8973, 0.1757], ["O", 0.5911, 0.3164, 0.903], ["Al", 0.8441, 0.762, 0.2049], ["Si", 0.3114, 0.2248, 0.093], ["O", 0.1844, 0.3968, 0.8989], ["Al", 0.2483, 0.8917, 0.7021], ["Si", 0.7995, 0.3402, 0.1872], ["Si", 0.7288, 0.8286, 0.6075], ["O", 0.4328, 0.2886, 0.0999], ["Si", 0.7977, 0.9631, 0.3981], ["O", 0.5262, 0.854, 0.9344], ["O", 0.8386, 0.5384, 0.4496], ["O", 0.2381, 0.2207, 0.5479], ["Si", 0.6646, 0.1092, 0.2417], ["Si", 0.6996, 0.5563, 0.0932], ["O", 0.8282, 0.6323, 0.8271], ["O", 0.9674, 0.4717, 0.8812], ["O", 0.3348, 0.4713, 0.731], ["Si", 0.167, 0.2562, 0.8912], ["Al", 0.9834, 0.1452, 0.444], ["O", 0.1781, 0.829, 0.8143], ["Si", 0.4869, 0.7353, 0.7123], ["O", 0.3315, 0.0895, 0.3998], ["N", 0.5229, 0.0802, 0.2796], ["N", 0.0731, 0.7422, 0.0069], ["Si", 0.7807, 0.9809, 0.0427], ["N", 0.2085, 0.605, 0.8853], ["Al", 0.8236, 0.3823, 0.4486], ["N", 0.8527, 0.8414, 0.0536], ["O", 0.7926, 0.9197, 0.6945], ["Al", 0.0483, 0.7056, 0.3864], ["Si", 0.8855, 0.6117, 0.5623], ["Si", 0.2065, 0.1392, 0.4382], ["Si", 0.1978, 0.7449, 0.9204], ["Si", 0.6384, 0.3606, 0.7811], ["Si", 0.293, 0.4928, 0.863], ["N", 0.1042, 0.1869, 0.3474], ["O", 0.9796, 0.7028, 0.2417], ["Si", 0.2603, 0.1719, 0.6771], ["Si", 0.2748, 0.6326, 0.3095], ["Al", 0.7058, 0.5585, 0.3551], ["O", 0.2587, 0.0385, 0.7028], ["O", 0.5124, 0.2381, 0.4488], ["O", 0.8709, 0.0858, 0.0209], ["O", 0.3015, 0.8002, 0.9967], ["N", 0.1121, 0.5246, 0.1064], ["O", 0.164, 0.2319, 0.7568], ["O", 0.0103, 0.9062, 0.6396], ["N", 0.5283, 0.037, 0.7844], ["O", 0.3728, 0.662, 0.4005], ["N", 0.2394, 0.7338, 0.2098], ["O", 0.6848, 0.3884, 0.5002], ["O", 0.7699, 0.4015, 0.7938], ["O", 0.7772, 0.4384, 0.0863], ["O", 0.7069, 0.2327, 0.1866], ["Si", 0.5712, 0.3268, 0.5381], ["N", 0.5941, 0.822, 0.664], ["Si", 0.4697, 0.1064, 0.4229], ["Si", 0.4691, 0.5564, 0.1891], ["Si", 0.9215, 0.933, 0.7396], ["O", 0.7001, 0.9815, 0.9302], ["O", 0.115, 0.0505, 0.5065], ["Si", 0.0931, 0.9084, 0.5234], ["Si", 0.9876, 0.8522, 0.9801], ["O", 0.0514, 0.9763, 0.9829], ["O", 0.3987, 0.8506, 0.7017], ["O", 0.9042, 0.5126, 0.6584], ["O", 0.9313, 0.2966, 0.188], ["O", 0.5048, 0.0531, 0.0354], ["O", 0.9089, 0.0182, 0.456], ["O", 0.2102, 0.8517, 0.5663], ["O", 0.0001, 0.669, 0.5205], ["O", 0.9209, 0.8404, 0.8515], ["Al", 0.0716, 0.2653, 0.2229], ["Si", 0.3496, 0.7796, 0.1274], ["O", 0.4749, 0.4379, 0.5432], ["N", 0.2039, 0.3092, 0.1498], ["Si", 0.8667, 0.5044, 0.7935], ["N", 0.3318, 0.5111, 0.2276], ["Si", 0.4544, 0.4997, 0.6692], ["O", 0.5445, 0.5362, 0.3077], ["Si", 0.5098, 0.9439, 0.6689], ["Al", 0.0881, 0.5194, 0.9492], ["Si", 0.5073, 0.1508, 0.6912], ["Al", 0.5296, 0.7095, 0.971], ["N", 0.4577, 0.6795, 0.1125], ["O", 0.7035, 0.0088, 0.1518], ["O", 0.4567, 0.633, 0.6171], ["O", 0.91, 0.2694, 0.4727], ["Al", 0.1017, 0.6775, 0.1504], ["O", 0.7162, 0.8973, 0.4891], ["O", 0.2744, 0.2013, 0.9586], ["Si", 0.4403, 0.0302, 0.1617], ["Si", 0.9799, 0.0872, 0.9338], ["O", 0.3873, 0.2188, 0.7124]]}, "structure_after_r2scan": {"lattice_angstrom": [[11.813, -0.08, -0.024], [-0.08, 11.484, 0.153], [-0.024, 0.153, 11.483]], "sites_fractional": [["Al", 0.7933, 0.7366, 0.9257], ["O", 0.7963, 0.7107, 0.6097], ["Al", 0.5, 0.3743, 0.0071], ["O", 0.7786, 0.4092, 0.2998], ["O", 0.0654, 0.8525, 0.4004], ["O", 0.39, 0.4628, 0.9574], ["O", 0.8232, 0.8683, 0.3019], ["Si", 0.2253, 0.4455, 0.1556], ["O", 0.7382, 0.0854, 0.3529], ["Al", 0.4999, 0.6013, 0.451], ["N", 0.6029, 0.2694, 0.6674], ["O", 0.32, 0.0914, 0.1531], ["N", 0.499, 0.0579, 0.5655], ["N", 0.673, 0.6636, 0.9944], ["Si", 0.5575, 0.9845, 0.9238], ["O", 0.9503, 0.0583, 0.795], ["O", 0.5706, 0.4808, 0.7444], ["O", 0.5652, 0.4828, 0.1069], ["O", 0.7435, 0.6279, 0.2155], ["O", 0.6371, 0.6478, 0.4574], ["O", 0.05, 0.2066, 0.9437], ["O", 0.4709, 0.6652, 0.8333], ["O", 0.1525, 0.592, 0.3704], ["O", 0.4127, 0.8915, 0.1818], ["O", 0.5837, 0.3138, 0.9034], ["Al", 0.8467, 0.7571, 0.211], ["Si", 0.3107, 0.218, 0.091], ["O", 0.1853, 0.3973, 0.8994], ["Al", 0.2526, 0.8957, 0.7012], ["Si", 0.7999, 0.3407, 0.1802], ["Si", 0.7275, 0.8297, 0.6083], ["O", 0.4307, 0.2826, 0.1032], ["Si", 0.8005, 0.9648, 0.3968], ["O", 0.5139, 0.8544, 0.932], ["O", 0.8378, 0.5415, 0.449], ["O", 0.2397, 0.2293, 0.5416], ["Si", 0.6644, 0.1093, 0.2376], ["Si", 0.6946, 0.5588, 0.0938], ["O", 0.8323, 0.6283, 0.8379], ["O", 0.971, 0.4653, 0.8832], ["O", 0.3382, 0.4713, 0.7336], ["Si", 0.169, 0.2557, 0.8885], ["Al", 0.9859, 0.1489, 0.4457], ["O", 0.1784, 0.8358, 0.815], ["Si", 0.4859, 0.7374, 0.7146], ["O", 0.3309, 0.0978, 0.3962], ["N", 0.5241, 0.0815, 0.2785], ["N", 0.0722, 0.7385, 0.0074], ["Si", 0.7804, 0.9762, 0.0425], ["N", 0.2094, 0.6072, 0.8864], ["Al", 0.8259, 0.3825, 0.4471], ["N", 0.8537, 0.8375, 0.057], ["O", 0.7952, 0.9211, 0.6922], ["Al", 0.0519, 0.7026, 0.3905], ["Si", 0.882, 0.6126, 0.5646], ["Si", 0.2065, 0.1459, 0.4334], ["Si", 0.1965, 0.7477, 0.9224], ["Si", 0.6377, 0.3616, 0.7832], ["Si", 0.2933, 0.4954, 0.8654], ["N", 0.1022, 0.1953, 0.3449], ["O", 0.9812, 0.6965, 0.2457], ["Si", 0.2644, 0.1795, 0.6726], ["Si", 0.2735, 0.6255, 0.3153], ["Al", 0.7011, 0.5528, 0.3616], ["O", 0.2652, 0.0438, 0.6986], ["O", 0.5111, 0.2469, 0.4429], ["O", 0.8674, 0.0842, 0.012], ["O", 0.2981, 0.8033, 0.0002], ["N", 0.1131, 0.5175, 0.1115], ["O", 0.1684, 0.2362, 0.752], ["O", 0.0109, 0.9029, 0.6372], ["N", 0.5308, 0.0411, 0.784], ["O", 0.3748, 0.6578, 0.4008], ["N", 0.2379, 0.7282, 0.2128], ["O", 0.6826, 0.3983, 0.4871], ["O", 0.768, 0.3982, 0.8036], ["O", 0.7741, 0.4438, 0.0803], ["O", 0.7042, 0.2346, 0.1773], ["Si", 0.5716, 0.3341, 0.5327], ["N", 0.5953, 0.8245, 0.6686], ["Si", 0.4681, 0.1127, 0.4194], ["Si", 0.467, 0.5509, 0.1939], ["Si", 0.9233, 0.9327, 0.7358], ["O", 0.6971, 0.9683, 0.9311], ["O", 0.1174, 0.0526, 0.5049], ["Si", 0.0953, 0.9082, 0.522], ["Si", 0.9865, 0.849, 0.9825], ["O", 0.0483, 0.9758, 0.985], ["O", 0.4008, 0.8536, 0.6996], ["O", 0.8974, 0.51, 0.6623], ["O", 0.9285, 0.2939, 0.1769], ["O", 0.5082, 0.0532, 0.0363], ["O", 0.911, 0.0194, 0.4552], ["O", 0.2109, 0.8519, 0.5669], ["O", 0.9976, 0.6705, 0.5259], ["O", 0.9197, 0.8399, 0.8522], ["Al", 0.0678, 0.2678, 0.2127], ["Si", 0.3481, 0.7769, 0.1309], ["O", 0.4772, 0.4447, 0.5433], ["N", 0.2046, 0.3023, 0.1433], ["Si", 0.8669, 0.5004, 0.8007], ["N", 0.3308, 0.5039, 0.2336], ["Si", 0.4563, 0.5027, 0.6726], ["O", 0.5434, 0.5291, 0.3126], ["Si", 0.5128, 0.9478, 0.6686], ["Al", 0.0893, 0.5183, 0.9511], ["Si", 0.5079, 0.1562, 0.6884], ["Al", 0.5249, 0.7093, 0.9732], ["N", 0.4535, 0.676, 0.1152], ["O", 0.7038, 0.0067, 0.151], ["O", 0.4568, 0.6376, 0.6174], ["O", 0.9109, 0.2704, 0.4794], ["Al", 0.1014, 0.6722, 0.1536], ["O", 0.7141, 0.9005, 0.4874], ["O", 0.2753, 0.1969, 0.9541], ["Si", 0.4417, 0.0271, 0.1623], ["Si", 0.9791, 0.0869, 0.9301], ["O", 0.391, 0.2269, 0.7065]]}, "run_times": ["r²SCAN and HSE06 on the channel's crystal in our DFT code (4 atoms): 11 s on 16 vCPUs (Intel Xeon).", "melt, quench and vibrations of the glass with PET-MAD, 6 runs (118 atoms): 1,729 to 2,228 s each on 4 vCPUs (AMD EPYC).", "r²SCAN relaxation of the glass in our DFT code, 6 runs (118 atoms): 76 to 259 s each on 16 vCPUs (AMD EPYC, Intel Xeon).", "levels of the glass in our DFT code, once with HSE06 and twice with dielectric-dependent PBE0, 6 runs (118 atoms): 146 to 494 s each on 16 vCPUs (AMD EPYC, Intel Xeon).", "melt and quench of the insulator on the channel with PET-MAD, 10 runs (302 atoms): 1,035 to 1,381 s each on 16 vCPUs (AMD EPYC, Intel Xeon).", "r²SCAN relaxation of the stack in our DFT code, 10 runs (392 atoms): 375 to 962 s each on 16 vCPUs (AMD EPYC, Intel Xeon)."]}